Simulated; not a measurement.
{"formula": "MnMoN2", "space_group": "P6_3/mmc", "property": "surface energy and band edges", "of": {"face": "(1 0 -1 1)", "termination": "half a plane of Mn, with Mo at 0.21 Å beneath it as cut"}, "method": {"name": "r²SCAN on a slab", "program": "dft"}, "notes": ["The cut leaves half of one plane on each side, and a face that ends in a whole plane can have very different values.", "The slab is bare and stoichiometric. A learned potential (PET-OMat) chose its cut and starting positions, from which r²SCAN relaxed it, with its middle held.", "The remaining notes are on the crystal's structure and ground state.", "r²SCAN can choose the wrong magnetic order, or give one to a crystal that really has none."], "caution": "Some of these results are doubtful; see the notes after them.", "values": {"surface_energy_J_per_m2": null, "ionisation_energy_eV": null, "electron_affinity_eV": null}, "structure": {"cell": {"a": 2.926, "c": 10.763}, "sites": [["Mn", "2a", 0, 0, 0], ["Mo", "2c", "1/3", "2/3", 0.25], ["N", "4f", "1/3", "2/3", 0.6303]], "relaxed_in": "r²SCAN", "starting_structure": "a calculated one from the Materials Cloud three-dimensional crystals database, as copied in the data set Massive Atomic Diversity", "slab": {"atoms": 160, "thickness_A": 12.3, "surface_cell": {"a": 5.85, "b": 22.11, "gamma": 90.0}}}, "ground_state": {"method": "r²SCAN", "program": "dft", "energy_above_hull_meV_per_atom": 0, "magnetic_order": "antiferromagnetic"}, "notes_on_the_results": {"notes": ["Those differ slightly, which adds to the error of any difference between the runs, and can by itself fail a check.", "The slab, or the cell that it's set against, may not have kept the crystal's state of spins and orbitals, since the slab has under a quarter of that cell's gap. So its figures are unreliable, and none is given as a value.", "The cut breaks 15.5 Mn–N (2.16 to 2.23 Å), 12.4 Mo–Mo (2.93 Å) and 12.4 Mo–N (2.13 Å) bonds per nm², besides 21.7 Mn–Mo (3.15 to 3.21 Å) and 12.4 Mn–Mn (2.87 to 2.99 Å) contacts, for the two new faces together.", "The remaining notes are on the crystal's structure and ground state.", "A non-collinear magnetic order, of which none was calculated, is likely to be lower.", "In its magnetic order, a distortion shifts atoms by up to 0.06 Å, which is averaged out in the structure that is given.", "Without a U, the gap in r²SCAN of a compound with moments on an open d shell can be several times too narrow."], "on_the_method": {"known_error": "None applies, since it gives no value."}}, "run_times": {"this_property": ["The learned potential PET-OMat, first guess at the structure, which DFT may not use (32 atoms): 9 s on 4 vCPUs (Intel Xeon).", "The learned potential PET-OMat, screening and relaxations of candidate slabs, 6 runs: from 11 s (at most 96 atoms) to 7.1 min (at most 96 atoms, 7 faces) on 16 vCPUs (AMD EPYC), summing to 17 min.", "r²SCAN relaxation in a fixed cell, 9 runs (spin-polarised, cell with vacuum): from 40 s (32 atoms, 20 k-points, 5 steps) to 21 min (160 atoms, 14 k-points, 6 steps) on 16 vCPUs (AMD EPYC), summing to 44 min.", "r²SCAN relaxation in a fixed cell, 3 runs (14 k-points, spin-polarised, cell with vacuum): from 8.7 min (160 atoms, 5 steps) to 44 min (256 atoms, 7 steps) on 32 vCPUs, summing to 68 min.", "r²SCAN single point, 12 runs (spin-polarised): from 16 s (32 atoms, 120 k-points) to 28 min (160 atoms, 30 k-points, cell with vacuum) on 16 vCPUs (AMD EPYC), summing to 75 min.", "r²SCAN single point with band energies, 2 runs (spin-polarised): 14 s (32 atoms, 64 k-points, bands at 1 k-point) and 11 min (128 atoms, 60 k-points, bands at 18 k-points, cell with vacuum) on 16 vCPUs (AMD EPYC).", "r²SCAN single point with band energies (32 atoms, 24 k-points, bands at 1 k-point, spin-polarised): 21 s on 4 vCPUs (AMD EPYC).", "HSE06 single point with band energies (32 atoms, 24 k-points, bands at 5 k-points, spin-polarised): 55 s on 16 vCPUs (AMD EPYC).", "PBEsol+U single point (32 atoms, 8 k-points, spin-polarised): 7 s on 4 vCPUs (AMD EPYC).", "HSE06 single point (32 atoms, 24 k-points, spin-polarised): 3.5 min on 16 vCPUs (AMD EPYC).", "HSE06 single point (96 atoms, 8 k-points, spin-polarised, cell with vacuum): 14 min on 32 vCPUs (AMD EPYC).", "HSE06 single point (32 atoms, 16 k-points, spin-polarised, cell with vacuum): 3.1 min on 16 vCPUs (AMD EPYC).", "r²SCAN single point, out of memory, 2 runs (256 atoms, 30 k-points, spin-polarised, cell with vacuum): 29 to 34 s each on 16 vCPUs (AMD EPYC).", "Together these used 86 vCPU-hours.", "These runs were for 4 cuts of its faces together."]}}